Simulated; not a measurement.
{"formula": "La6SnS4", "space_group": "Cmcm", "property": "Bader charges", "method": {"name": "r²SCAN+rVV10, with Bader's analysis of the density", "program": "our DFT code", "known_error": "In our tests on over 100 crystals, our DFT code's and VASP's mean charges of an element differed by 0.01 e in the median, and by about 0.3 e at most, in perchlorates, where our DFT code's match a calculation with all the electrons."}, "notes": ["Sites are numbered by element in the order of the structure's list, and are given only where an element's atoms differ by 0.05 e or more.", "A Bader charge is not an oxidation state: in a salt it's usually smaller, and in an alloy it also counts how the atoms share the space.", "Our own script averages the atoms' charges, and gives any maximum of the density on a bond between two like atoms of a non-metal or metalloid to those atoms.", "Electrons between the atoms, as in an electride, count as an atom's unless the density has a maximum there.", "The values leave out spin–orbit coupling.", "The remaining notes are on the crystal's structure and ground state.", "r²SCAN+rVV10 can give a metal moments that are too large, or that the real one lacks, and can choose the wrong order."], "caution": "The crystal's structure or ground state is in some doubt; see the notes after the results.", "values": {"mean_charges_e": {"La": 1.39, "Sn": -1.97, "S": -1.59}, "charges_of_unlike_sites_e": {"La1": 1.55, "La2": 1.16, "La3": 1.51, "La4": 1.3}, "mean_basin_volumes_Å3": {"La": 25.4, "Sn": 45.3, "S": 27.9}, "electrons_outside_the_atoms_per_formula_unit": 0.02}, "structure": {"cell": {"a": 4.286, "b": 13.64, "c": 21.199}, "sites": [["La", "4a", 0, 0, 0], ["La", "4c", 0, 0.1658, 0.25], ["La", "8f", 0, 0.2691, 0.5836], ["La", "8f", 0, 0.4598, 0.1587], ["Sn", "4c", 0, 0.8408, 0.25], ["S", "8f", 0, 0.0965, 0.1225], ["S", "8f", 0, 0.363, 0.0391]], "relaxed_in": "r²SCAN+rVV10", "starting_structure": "a calculated one from the Alexandria database"}, "ground_state": {"method": "r²SCAN+rVV10", "program": "our DFT code", "energy_above_hull_meV_per_atom": 33, "magnetic_order": "ferromagnetic", "kind_of_order_is_decided_in_this_method": false}, "notes_on_the_results": {"notes": ["The density has maxima away from the nuclei, whose 0.02 electrons per formula unit belong to no atom.", "The remaining notes are on the crystal's structure and ground state.", "The magnetic order is undecided, since a rougher run with opposed spins, which are slight within the atomic spheres, ended near or below parallel spins and wasn't followed up."]}, "run_times": {"this_property": ["Our DFT code, r²SCAN+rVV10 single point with Bader charges (22 atoms, 160 k-points, spin-polarised): 2.5 min on 16 vCPUs (AMD EPYC)."]}}